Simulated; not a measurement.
{"formula": "Zr2Pd", "space_group": "I4/mmm", "property": "surface energy and work function", "of": {"face": "(0 0 1)", "termination": "half a plane of Pd, with Zr at 1.69 Å beneath it as cut"}, "method": {"name": "r²SCAN on a slab", "program": "our DFT code", "known_error": "In our r²SCAN tests, work functions were 0.2 eV too low on average and up to 0.7 (37 faces of 16 crystals), and five elements' mean surface energies within 21% of measurement; compounds' are untested."}, "notes": ["The surface stress is rough: in our test on one face of a metal, it went from 0.8 to 1.9 N/m with the mesh and the thickness.", "The cut leaves half of one plane on each side, and a face that ends in a whole plane can have very different values.", "The cut breaks 36.0 Zr–Pd (2.90 Å), 18.0 Pd–Pd (3.33 Å) and 9.0 Zr–Zr (3.38 Å) bonds per nm², for the two new faces together.", "The slab is bare and stoichiometric. A learned potential (PET-OMat) chose its cut and starting positions, from which r²SCAN relaxed it. A reconstruction may have been missed, and no other thickness was tried."], "caution": "The crystal's structure or ground state is in some doubt; see the notes after the results.", "structure": {"cell": {"a": 3.333, "c": 10.812}, "sites": [["Zr", "4e", 0, 0, 0.3436], ["Pd", "2a", 0, 0, 0]], "relaxed_in": "r²SCAN", "starting_structure": "a measured one from the Crystallography Open Database", "slab": {"atoms": 18, "thickness_A": 16.2, "surface_cell": {"a": 4.71, "b": 4.71, "gamma": 90.0}}}, "values": {"surface_energy_J_per_m2": 1.67, "work_function_eV": 4.27, "tensile_surface_stress_averaged_over_directions_N_per_m": 1.0, "outer_atoms_move_out_from_slab_middle_A": {"Pd": -0.34}}, "ground_state": {"method": "r²SCAN", "program": "our DFT code", "energy_above_hull_meV_per_atom": 0, "magnetic_order": "none"}, "notes_on_the_results": {"notes": ["Another cut of this face gives 1.76 J/m², as the mean of its two sides.", "The remaining notes are on the crystal's structure and ground state.", "Only estimates put some other structures of this formula higher, so one may still be lower. They rest partly on a stored DFT result in VASP's r²SCAN, shifted by a fit to the scale of our DFT code's r²SCAN, and partly on a structure that a learned potential relaxed, and DFT didn't."]}, "run_times": {"this_property": ["The learned potential PET-OMat, first guess at the structure, which DFT may not use (3 atoms): 8 s on 4 vCPUs (AMD EPYC).", "The learned potential PET-OMat, screening and relaxations of candidate slabs, 3 runs (at most 112 atoms): from 29 s (1 face) to 2.0 min (13 faces) on 16 vCPUs (AMD EPYC), summing to 3.0 min.", "Our DFT code, r²SCAN relaxation in a fixed cell, 4 runs (cell with vacuum): from 27 s (18 atoms, 64 k-points, 4 steps) to 1.9 min (15 atoms, 121 k-points, 8 steps) on 16 vCPUs, summing to 4.2 min.", "Our DFT code, r²SCAN relaxation in a fixed cell (9 atoms, 121 k-points, cell with vacuum, 4 steps): 27 s on 4 vCPUs (AMD EPYC).", "Our DFT code, r²SCAN single point, 6 runs: from 10 s (6 atoms, 12×12×12 k-mesh) to 68 s (15 atoms, 170 k-points, cell with vacuum) on 16 vCPUs (AMD EPYC), summing to 3.7 min.", "Our DFT code, r²SCAN single point, 4 runs: from 24 s (9 atoms, 289 k-points, cell with vacuum) to 47 s (3 atoms, 3,672 k-points) on 4 vCPUs (AMD EPYC), summing to 2.4 min.", "Together these used 3.1 vCPU-hours.", "These runs were for 5 cuts of its faces together."]}}